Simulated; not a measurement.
{"formula": "In2S3", "space_group": "I4_1/amd", "property": "point defect", "of": {"defect": "S on In's site", "site": ["In", "16h", 0, 0.018, 0.6679]}, "method": {"name": "HSE06 supercell at one k-point, with the atoms held where r²SCAN left them after a search in PBEsol, and corrected for its size", "program": "VASP 6.6.1, with our DFT code for the band gap and the permittivities, and pydefect 0.10.1 for the correction", "known_error": "This sort of defect wasn't checked systematically, but donors' levels deeper than 0.1 eV were 0.3 eV from measured ones on average, and anion vacancies' 0.5 eV."}, "notes": ["Charges from +3 to +1 were calculated, in a supercell of 80 atoms whose images lie 10.9 Å apart. There, at one mean-value k-point, away from Γ, VASP relaxed twelve defect structures with PBEsol, and then, with r²SCAN, the best at each charge that the defect held. A relaxation stops, often at its first step in the second functional, once it is predicted to gain under 4 meV more in the first or 8 meV in the second, and that gain is counted. One that runs out of steps may have up to 50 meV left. The size correction (after Kumagai and Oba) uses a static permittivity of 12.2 to 12.8 by axis. Of three sites it is on the one that is lowest at a charge of +3, by 0.63 and 0.92 eV in PBEsol. Its other charges were started only there, and on another site its levels may differ.", "Only the nearest neighbours are listed, so longer bonds may be left out.", "The remaining notes are on the crystal's structure and ground state.", "The gap in r²SCAN is typically 20 to 30% too narrow, by our tests."], "caution": "Some of these results are doubtful; see the notes after them.", "values": {"host_band_gap_eV": 1.87, "stable_charges": [1, 0], "further_charges_may_be_stable": true, "transition_levels": [{"charges": "+1/0", "above_valence_band_eV": null, "below_conduction_band_eV": null}]}, "structure": {"origin_choice": 2, "cell": {"a": 7.678, "c": 32.653}, "sites": [["In", "8c", 0, 0, 0], ["In", "8e", 0, 0.25, 0.2045], ["In", "16h", 0, 0.018, 0.6679], ["S", "16h", 0, 0.0066, 0.7493], ["S", "16h", 0, 0.0118, 0.0778], ["S", "16h", 0, 0.0217, 0.4129]], "relaxed_in": "r²SCAN", "starting_structure": "a measured one from the Crystallography Open Database"}, "ground_state": {"method": "r²SCAN", "program": "our DFT code", "energy_above_hull_meV_per_atom": 0, "magnetic_order": "none"}, "notes_on_the_results": {"notes": ["VASP then ran HSE06 on two of the defect's structures and on the perfect cell, with the atoms held. Those are the states that were stable in r²SCAN or might become so, and the hybrid hasn't tested any other charge. The valence-band top is the perfect cell's highest level, moved by r²SCAN's step from its k-point to the true top, and the gap of 1.9 eV is HSE06's by our DFT code.", "As the Fermi level rises through the gap, the defect's charge goes from +1 to 0. (+1/0) isn't settled: at a charge of 0, the study in r²SCAN, with self-interaction taken out, traps its electron, and the hybrid binds it less than that study does, and by under 0.6 eV if at all, on a structure from that study. It isn't known whether the defect can turn negative.", "Counting from the valence-band top, the study from r²SCAN's energies, in the same gap, has (+1/0) at 1.02 eV. That study's energy at a charge of 0 isn't plain r²SCAN's, whose self-interaction tends to spread a carrier. The trapped electron's energy is taken from its orbital, as calculated in the same structure without that carrier. Not all of that study's levels are settled.", "At a charge of +1, it has 3 S at 2.07 to 2.15 Å, where In had 6 S at 2.56 to 2.71 Å (of which 3 S are now 3.06 to 3.16 Å away), and lies 0.7 Å off the site.", "With self-interaction taken out, the study in r²SCAN traps an electron 0.85 eV from the conduction-band bottom, at a charge of 0. Methods can differ by half an eV or more on such a carrier, even on one structure.", "These further numbers aren't settled. A state at a charge of 0 isn't counted, since a carrier is bound less than in r²SCAN with its self-interaction taken out. If it is counted, then by HSE06's own states, at +1 and 0, (+1/0) lies 0.53 eV below the conduction-band bottom.", "No starting structure put a second electron into the first one's distortion, so a state with two may lie lower than any here, which would deepen its level or add one."]}, "run_times": {"this_property": ["Our DFT code, r²SCAN single point (40 atoms, 9 k-points): 25 s on 4 vCPUs (Intel Xeon Platinum 8259CL).", "Our DFT code, HSE06 single point with band energies (40 atoms, 9 k-points, bands at 1 k-point): 75 s on 32 vCPUs (AMD EPYC).", "Our DFT code, r²SCAN single point with band energies (40 atoms, 25 k-points, bands at 4 k-points): 55 s on 4 vCPUs (Intel Xeon Platinum 8259CL).", "Our DFT code, r²SCAN DFPT Γ-point phonons, permittivity and Born charges with their ground state (40 atoms, 25 k-points, further k-points of its own for the field's response): 10 s on one H100 GPU.", "pydefect, finite-size charge corrections, 19 runs: 1 to 7 s each on 4 vCPUs (AMD EPYC), summing to 62 s.", "Its runs, timed or not, include those on the perfect crystal, and the semilocal search for the defect's structures."]}}